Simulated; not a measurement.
{"formula": "Y3Al2Ge2", "space_group": "Immm", "property": "relaxed structure and formation energy", "method": {"name": "r²SCAN", "program": "dft", "known_error": "On alloys and other crystals with few anions or none in our tests, it missed measured formation enthalpies by 0.05 eV per atom and volumes by 1.5% on average. Its competing phases and elements may have used any of our builds. Put on one zero, their energies agreed within 0.13 meV per atom in nine of ten, but about one magnetic run in fifty ended in another state."}, "notes": ["In our tests the cohesive energies of 22 transition metals missed by 0.4 eV per atom on average, and a compound carries its elements' errors in proportion.", "The states at the Fermi level are averaged over about 0.1 eV.", "A label such as Y1 counts that element's sites, in the structure's order.", "The formation energy is relative to hcp Y (ferromagnetic in r²SCAN, unlike the real metal; the moments lower that metal by about 40 meV per Y atom), fcc Al and diamond Ge.", "Our list of phases has no other structure of this formula, so none was compared."], "structure": {"cell": {"a": 3.994, "b": 4.277, "c": 18.498}, "sites": [["Y", "2a", 0, 0, 0], ["Y", "4j", 0.5, 0, 0.1867], ["Al", "4i", 0, 0, 0.4326], ["Ge", "4j", 0.5, 0, 0.3497]], "relaxed_in": "r²SCAN", "before_relaxation": {"source": "a guess, made by putting other elements into a structure that a learned potential had relaxed, and scaling its cell", "space_group": "Immm", "cell": {"a": 3.97, "b": 4.429, "c": 18.397}, "sites": [["Y", "2a", 0, 0, 0], ["Y", "4j", 0.5, 0, 0.1861], ["Al", "4i", 0, 0, 0.4337], ["Ge", "4j", 0.5, 0, 0.3618]]}}, "values": {"formation_energy_eV_per_atom": -0.796, "energy_above_hull_meV_per_atom": 11, "cohesive_energy_eV_per_atom": 4.7, "band_gap_eV": 0.0, "states_at_fermi_level_per_eV_per_atom": 0.39, "unenhanced_sommerfeld_coefficient_mJ_per_K2_per_mol_of_atoms": 0.92, "density_g_per_cm3": 4.9, "volume_Å3_per_atom": 22.57, "magnetic_order": "antiferromagnetic", "kind_of_order_is_decided_in_this_method": true, "net_moment_μB_per_formula_unit": 0.0, "dimensions_of_bonding": 3, "is_polar": false, "nearest_neighbours_Å": {"Al–Al": 2.49, "Al–Ge": 2.52, "Y–Ge": 3.0, "Y–Al": 3.07}, "neighbours": {"Y1": "8 Al at 3.18 Å and 4 Ge at 3.51 Å", "Y2": "5 Ge (4 at 3.00 and 1 at 3.02 Å), 2 Al at 3.07 Å and 4 Y at 3.75 Å", "Al": "1 Al at 2.49 Å, 2 Ge at 2.52 Å and 6 Y (2 at 3.07 and 4 at 3.18 Å)", "Ge": "2 Al at 2.52 Å (105° apart) and 7 Y (4 at 3.00, 1 at 3.02 and 2 at 3.51 Å)"}, "shortest_distances_of_other_pairs_Å": {"Ge–Ge": 3.99}, "lowest_mixture_of_other_formulas": [{"formula": "YGe", "space_group": "Cmcm", "share_of_atoms": 0.571, "formation_energy_eV_per_atom": -0.977, "structure_is_from": "the Materials Project"}, {"formula": "YAl2", "space_group": "Fd-3m", "share_of_atoms": 0.429, "formation_energy_eV_per_atom": -0.581, "structure_is_from": "the Materials Project"}], "energy_above_that_mixture_meV_per_atom": 11}, "notes_on_the_results": {"notes": ["DFT reaches this structure both by itself and after a learned potential has taken the relaxation's first steps. No distortion of lower symmetry was looked for, except any that an order of spins or orbitals brings, so the crystal may be unstable against one.", "The hull is built from a list of measured and predicted phases of these elements, in the same method. Most of those were relaxed by a learned potential and then loosely by DFT, which in a few left the potential's cell as it was. Unlike the crystal, the competing phases and elements weren't searched for opposed orders of spins that no one atom holds, which could lower some of them.", "Each spin is spread over several atoms or lies between them. The spin density's absolute value adds up to 0.85 μB per formula unit, and the moments within atomic spheres, without their signs, to 0.30. The state that counts as parallel spins has a net moment of 0.56 μB per formula unit. DFT often gives a metal weak moments that the real one lacks, so this one's may not be real."]}, "run_times": {"relaxation_and_ground_state": ["The learned potential PET-MAD, first guess at the structure, which DFT may not use (7 atoms): 14 s on 4 vCPUs (AMD EPYC).", "r²SCAN single point, 10 runs: from 8 s (7 atoms, 200 k-points, light settings) to 29 s (14 atoms, 96 k-points, spin-polarised, light settings) on 4 vCPUs (AMD EPYC), summing to 2.4 min.", "r²SCAN single point, 4 runs (spin-polarised): from 12 s (7 atoms, 640 k-points) to 46 s (14 atoms, 100 k-points, light settings) on 16 vCPUs (AMD EPYC), summing to 1.8 min.", "r²SCAN relaxation, 3 runs (7 atoms, 5 steps): from 8 s (240 k-points) to 14 s (243 k-points, spin-polarised) on 16 vCPUs (AMD EPYC), summing to 34 s.", "r²SCAN relaxation (7 atoms, 100 k-points, spin-polarised, 5 steps): 18 s on 4 vCPUs (AMD EPYC).", "r²SCAN single point, 15 runs (spin-polarised): from 19 s (7 atoms, 100 k-points, light settings) to 3.9 min (14 atoms, 120 k-points, light settings) on 4 vCPUs (Intel Xeon), summing to 24 min.", "r²SCAN single point with band energies (14 atoms, 320 k-points, bands at 156 k-points, spin-polarised): 3.1 min on 4 vCPUs (Intel Xeon).", "Together these used 2.7 vCPU-hours."]}}